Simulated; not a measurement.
{"series": "Capture at the levels of Sc_Hf–W_Hf in monoclinic HfO₂", "what_changes": "the charge", "about": "These values are gathered from the members' own records, and the series may have further members that aren't given here. A pair of members is compared in the methods that have both. The methods disagree on it if two put it in opposite orders, each by more than any stated margin, and it's otherwise too close to tell if one is within that margin. Signs are counted likewise. A percentage is null where the mean size is within the margin. Agreement between methods doesn't show that they're right.", "quantities": [{"quantity": "the level above the valence band, in eV", "methods_and_checks": ["DFT, in supercells of 120 to 224 sites, with the screened hybrid HSE06, r²SCAN with 1/ε∞ of exact exchange (DD-r²SCAN), the middle-range hybrid HISS and plain r²SCAN. Each has its own band edges and its own curves, along the line between the two charges' minima. A small v is a vacancy. HSE06's levels passed their lab check, missing 55 measured ones, mostly in Si, Ge and GaN, by 0.13 eV on average (10% of the gap), while HISS's and r²SCAN's failed it. HSE06's differences within a host missed by 0.14 eV, nearly their own mean size, its only three in oxides were about 0.4 eV too shallow, and no gate oxide or silicon nitride was checked."], "members": [{"member": "(+2/+1)", "note": "Its own record has further notes.", "HSE06": 0.17, "DD-r²SCAN": 0.66, "HISS": 0.7}, {"member": "(+1/0)", "HSE06": 3.05, "DD-r²SCAN": 3.38, "HISS": 3.39, "r²SCAN": 2.45}, {"member": "(0/-1)", "HSE06": 3.73, "DD-r²SCAN": 4.03, "HISS": 4.16, "r²SCAN": 3.04}, {"member": "(-1/-2)", "note": "Its own record has further notes.", "HSE06": 5.08, "DD-r²SCAN": 5.45, "HISS": 5.65, "r²SCAN": 4.36}], "agreement": {"margin": 0.03, "all methods": {"on_each_member's_sign": {"agree": 4, "disagree": 0}, "on_each_pair's_order": {"agree": 6, "disagree": 0}}, "DD-r²SCAN against HSE06": {"on_each_member's_sign": {"agree": 4, "disagree": 0}, "on_each_pair's_order": {"agree": 6, "disagree": 0}, "mean_difference": 0.373, "mean_absolute_difference_as_percent_of_the_mean_size": 12.4, "mean_absolute_difference_in_changes_between_members_as_percent_of_their_mean_size": 4.0}, "HISS against HSE06": {"on_each_member's_sign": {"agree": 4, "disagree": 0}, "on_each_pair's_order": {"agree": 6, "disagree": 0}, "mean_difference": 0.468, "mean_absolute_difference_as_percent_of_the_mean_size": 15.5, "mean_absolute_difference_in_changes_between_members_as_percent_of_their_mean_size": 5.1}, "r²SCAN against HSE06": {"on_each_member's_sign": {"agree": 3, "disagree": 0}, "on_each_pair's_order": {"agree": 3, "disagree": 0}, "mean_difference": -0.67, "mean_absolute_difference_as_percent_of_the_mean_size": 16.9, "mean_absolute_difference_in_changes_between_members_as_percent_of_their_mean_size": 5.9}}}, {"quantity": "the mean of the two charges' relaxation energies, in eV", "methods_and_checks": ["DFT, in supercells of 120 to 224 sites, with the screened hybrid HSE06, r²SCAN with 1/ε∞ of exact exchange (DD-r²SCAN), the middle-range hybrid HISS and plain r²SCAN. Each has its own band edges and its own curves, along the line between the two charges' minima. A small v is a vacancy. These missed their lab check: 20 in HSE06, mostly in GaN, were too large by 0.17 eV on average (53% of their mean), as an offset and not a factor, though changes within a host were good to 28%."], "members": [{"member": "(+2/+1)", "note": "Its own record has further notes. HSE06's, DD-r²SCAN's and HISS's rest on an extended curve.", "HSE06": 1.18, "DD-r²SCAN": 1.26, "HISS": 1.42}, {"member": "(+1/0)", "HSE06": 0.91, "DD-r²SCAN": 0.95, "HISS": 0.99, "r²SCAN": 0.84}, {"member": "(0/-1)", "HSE06": 0.98, "DD-r²SCAN": 1.03, "HISS": 1.06, "r²SCAN": 0.9}, {"member": "(-1/-2)", "note": "Its own record has further notes. HSE06's and r²SCAN's rest on an extended curve.", "HSE06": 1.4, "DD-r²SCAN": 1.45, "HISS": 1.51, "r²SCAN": 1.26}], "agreement": {"margin": 0.03, "all methods": {"on_each_member's_sign": {"agree": 4, "disagree": 0}, "on_each_pair's_order": {"agree": 6, "disagree": 0}}, "DD-r²SCAN against HSE06": {"on_each_member's_sign": {"agree": 4, "disagree": 0}, "on_each_pair's_order": {"agree": 6, "disagree": 0}, "mean_difference": 0.055, "mean_absolute_difference_as_percent_of_the_mean_size": 4.9, "mean_absolute_difference_in_changes_between_members_as_percent_of_their_mean_size": 7.2}, "HISS against HSE06": {"on_each_member's_sign": {"agree": 4, "disagree": 0}, "on_each_pair's_order": {"agree": 6, "disagree": 0}, "mean_difference": 0.128, "mean_absolute_difference_as_percent_of_the_mean_size": 11.4, "mean_absolute_difference_in_changes_between_members_as_percent_of_their_mean_size": 30.5}, "r²SCAN against HSE06": {"on_each_member's_sign": {"agree": 3, "disagree": 0}, "on_each_pair's_order": {"agree": 3, "disagree": 0}, "mean_difference": -0.0967, "mean_absolute_difference_as_percent_of_the_mean_size": 8.8, "mean_absolute_difference_in_changes_between_members_as_percent_of_their_mean_size": 14.3}}}, {"quantity": "the classical barrier to capturing an electron, in eV, where the level is in the gap and the curves give one under 2.5", "methods_and_checks": ["DFT, in supercells of 120 to 224 sites, with the screened hybrid HSE06, r²SCAN with 1/ε∞ of exact exchange (DD-r²SCAN), the middle-range hybrid HISS and plain r²SCAN. Each has its own band edges and its own curves, along the line between the two charges' minima. A small v is a vacancy. These missed their lab check: half of 16 in HSE06 were 0.12 to 2.3 eV where the measured activation energy is under 0.09, so a high one doesn't show that the real capture is slow."], "members": [{"member": "(+2/+1)", "note": "Its own record has further notes. HSE06's is over 2.5."}, {"member": "(+1/0)", "note": "DD-r²SCAN's rests on an extended curve."}, {"member": "(0/-1)", "note": "HSE06's rests on an extended curve."}, {"member": "(-1/-2)", "note": "Its own record has further notes. r²SCAN's rests on an extended curve.", "DD-r²SCAN": 0.02, "HISS": 0.07}]}, {"quantity": "the classical barrier to capturing a hole, in eV, where the level is in the gap and the curves give one under 2.5", "methods_and_checks": ["DFT, in supercells of 120 to 224 sites, with the screened hybrid HSE06, r²SCAN with 1/ε∞ of exact exchange (DD-r²SCAN), the middle-range hybrid HISS and plain r²SCAN. Each has its own band edges and its own curves, along the line between the two charges' minima. A small v is a vacancy. These missed their lab check: half of 16 in HSE06 were 0.12 to 2.3 eV where the measured activation energy is under 0.09, so a high one doesn't show that the real capture is slow."], "members": [{"member": "(+2/+1)", "note": "Its own record has further notes. HSE06's and DD-r²SCAN's rest on an extended curve.", "DD-r²SCAN": 0.07, "HISS": 0.09}, {"member": "(+1/0)"}, {"member": "(0/-1)", "note": "HSE06's and r²SCAN's rest on an extended curve."}, {"member": "(-1/-2)", "note": "Its own record has further notes. HSE06's is over 2.5."}]}]}